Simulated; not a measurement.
{"formula": "Ba2CaPd3O6", "space_group": "Fmmm", "property": "point defect", "of": {"defect": "Ca vacancy"}, "method": {"name": "DD-RSH-CAM supercell at one k-point, with the atoms held where r²SCAN left them after a search in PBEsol, and corrected for its size", "program": "VASP 6.6.1, with our DFT code for the band gap and the permittivities, and pydefect 0.10.1 for the correction"}, "notes": ["Charges from +2 to −2 were calculated, in a supercell of 96 atoms whose images lie 11.5 Å apart. There, at one mean-value k-point, away from Γ, VASP relaxed 26 defect structures with PBEsol, and then, with r²SCAN, the best at each charge that the defect held. A relaxation stops, often at its first step in the second functional, once it is predicted to gain under 4 meV more in the first or 8 meV in the second, and that gain is counted. One that runs out of steps may have up to 50 meV left. The size correction (after Kumagai and Oba) uses a static permittivity of 12 to 67 by axis.", "VASP then ran DD-RSH-CAM on four of the defect's structures and on the perfect cell, with the atoms held. Those are the states that were stable in r²SCAN or might become so, and the hybrid hasn't tested any other charge. The valence-band top is the perfect cell's highest level, moved by r²SCAN's step from its k-point to the true top, and the gap of 4.1 eV is DD-RSH-CAM's by our DFT code. DD-RSH-CAM's share of exact exchange falls from 100% at short range to 19% at long range, which is the inverse of the crystal's electronic permittivity, and is half way between at 0.3 Å. Where a band edge is made of d levels whose shell isn't full, DD-RSH-CAM's gap can be far too wide: by 1 to 3 eV in the monoxides from MnO to NiO (Liu et al., 2020, J. Phys.: Condens. Matter 32, 015502). In our tests it is 0.7 eV too wide in TiO₂, whose shell is empty, and in LiCoO₂, whose cobalt has no moment, it is 6.5 eV where HSE06 gives 4.2.", "The remaining notes are on the crystal's structure and ground state.", "In our tests on compounds of Rh, Ir, Pd, Pt or Au with oxygen or a halogen, the gap in r²SCAN was typically 30 to 50% narrower than HSE06's, which may itself be too wide."], "caution": "Some of these results are doubtful; see the notes after them.", "values": {"stable_charges": null, "transition_levels": null}, "structure": {"cell": {"a": 8.768, "b": 11.472, "c": 15.015}, "sites": [["Ba", "8f", 0.25, 0.25, 0.25], ["Ba", "8h", 0, 0.2319, 0], ["Ca", "8i", 0, 0, 0.3291], ["Pd", "8g", 0.3257, 0, 0], ["Pd", "16n", 0.1584, 0, 0.1516], ["O", "16m", 0, 0.1175, 0.1947], ["O", "32p", 0.1875, 0.1171, 0.3986]], "relaxed_in": "r²SCAN", "starting_structure": "a measured one from the Crystallography Open Database"}, "ground_state": {"method": "r²SCAN", "program": "our DFT code", "energy_above_hull_meV_per_atom": 0, "magnetic_order": "none"}, "notes_on_the_results": {"notes": ["Its levels in DD-RSH-CAM aren't settled, since at a charge of 0 a carrier has a wide orbital, which in so small a cell gains up to 0.3 eV too much by exchange with itself.", "Counting from the valence-band top, the study from r²SCAN's energies, in HSE06's gap of 3.1 eV, has (0/−1) not settled; (−1/−2) at 1.10 eV. That puts (−1/−2) 1.96 eV below HSE06's conduction-band bottom. Not all of that study's levels are settled.", "These further numbers aren't settled. By DD-RSH-CAM's own states, at 0, −1 and −2, (0/−1) lies 0.17 eV above the valence-band top, and (−1/−2) lies 1.06 eV above the valence-band top. The energy of so spread a hole depends on the cell. At its one k-point, the perfect crystal's highest filled level lies 0.02 eV below the valence-band top, and the hole gains up to 0.30 eV by exchange with itself."], "on_the_method": {"known_error": "This sort of defect wasn't checked systematically, but donors' levels deeper than 0.1 eV were 0.4 eV from measured ones on average, and anion vacancies' 0.2 eV."}}, "run_times": {"this_property": ["Our DFT code, r²SCAN DFPT permittivity and Born charges with their ground state (24 atoms, 45 k-points, further k-points of its own for the field's response): 39 s on 16 vCPUs (AMD EPYC).", "Our DFT code, RPA@r²SCAN dielectric matrix at one q-point with its ground state (24 atoms, 2 k-points, 1,575 empty bands, 150 eV screening cutoff): 1.8 min on 16 vCPUs (Intel Xeon).", "Our DFT code, DD-RSH-CAM single point (24 atoms, 32 k-points): 2.8 min on 16 vCPUs (Intel Xeon).", "Our DFT code, DD-RSH-CAM's screened stand-in single point with band energies (24 atoms, 32 k-points, bands at 5 k-points): 7.0 min on 16 vCPUs (Intel Xeon).", "Our DFT code, r²SCAN single point (24 atoms, 32 k-points): 20 s on 4 vCPUs (Intel Xeon).", "Our DFT code, HSE06 single point with band energies (24 atoms, 32 k-points, bands at 5 k-points): 2.7 min on 16 vCPUs (AMD EPYC).", "Our DFT code, r²SCAN single point with band energies (24 atoms, 63 k-points, bands at 4 k-points): 27 s on 4 vCPUs (Intel Xeon).", "Our DFT code, r²SCAN DFPT Γ-point phonons, permittivity and Born charges with their ground state (24 atoms, 45 k-points, further k-points of its own for the field's response): 1.9 min on 16 vCPUs (AMD EPYC).", "Our DFT code, r²SCAN DFPT Γ-point phonons with their ground state (24 atoms, 189 k-points): 3.7 min on 16 vCPUs (AMD EPYC).", "pydefect, finite-size charge corrections, 31 runs: 2 to 8 s each on 4 vCPUs, summing to 1.7 min.", "Its runs, timed or not, include those on the perfect crystal, and the semilocal search for the defect's structures."]}}